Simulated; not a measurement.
{"formula": "K2Ni2TeO6", "space_group": "C2/m", "property": "Bader charges", "method": {"name": "r²SCAN+U (U = 2.4 eV on Ni), with Bader's analysis of the density", "program": "our DFT code", "known_error": "In our tests on over 100 crystals, our DFT code's and VASP's mean charges of an element differed by 0.01 e in the median, and by about 0.3 e at most, in perchlorates, where our DFT code's match a calculation with all the electrons."}, "notes": ["A Bader charge is not an oxidation state: in a salt it's usually smaller, and in an alloy it also counts how the atoms share the space.", "Our own script averages the atoms' charges, and gives any maximum of the density on a bond between two like atoms of a non-metal or metalloid to those atoms.", "The values leave out spin–orbit coupling.", "The remaining notes are on the crystal's structure and ground state.", "In our tests on oxides of divalent Mn or Ni, the gap in r²SCAN with a U was mostly too narrow, by up to 1.8 eV.", "r²SCAN+U can choose the wrong magnetic order, or give one to a crystal that really has none."], "values": {"mean_charges_e": {"K": 0.86, "Ni": 1.3, "Te": 3.33, "O": -1.27}, "mean_basin_volumes_Å3": {"K": 17.9, "Ni": 9.3, "Te": 8.7, "O": 13.9}}, "structure": {"cell": {"a": 5.302, "b": 9.132, "c": 6.496, "beta": 108.48}, "sites": [["K", "4g", 0, 0.1754, 0], ["Ni", "4h", 0, 0.334, 0.5], ["Te", "2c", 0, 0, 0.5], ["O", "4i", 0.2445, 0, 0.3308], ["O", "8j", 0.2193, 0.156, 0.6712]], "relaxed_in": "r²SCAN+U (U = 2.4 eV on Ni)", "starting_structure": "a calculated one from the Alexandria database"}, "ground_state": {"method": "r²SCAN+U", "program": "our DFT code", "energy_above_hull_meV_per_atom": 0, "magnetic_order": "antiferromagnetic"}, "run_times": {"this_property": ["Our DFT code, r²SCAN+U single point with Bader charges (22 atoms, 147 k-points, spin-polarised): 33 s on 16 vCPUs (Intel Xeon)."]}}